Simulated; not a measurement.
{"series": "Loss of a proton from Y(III) with 1 × catecholate, at a net charge of q", "what_changes": "the net charge q, by protons", "about": "These values are gathered from the members' own records, and the series may have further members that aren't given here. A pair of members is compared in the methods that have both. The methods disagree on it if two put it in opposite orders, each by more than any stated margin, and it's otherwise too close to tell if one is within that margin. Signs are counted likewise. A percentage is null where the mean size is within the margin. Agreement between methods doesn't show that they're right.", "quantities": [{"quantity": "pKa, with 12 outer waters", "methods_and_checks": ["Single points in def2-TZVPD and SMD water, with any CCSD(T) in a local approximation (DLPNO) and near its basis limit, on B3LYP-D4's structures and vibrations of the lowest forms that a learned potential proposed, at 25 °C. Any CCSD(T) has ωB97M-V's outer waters. All methods share their arrangements, which scatter by about 6 kJ/mol a solute, so small differences between members may be chance. Against 183 pKa values of complexes and oxoacids that were measured, or follow from measured constants, ωB97M-V's values with 12 outer waters were 1.6 powers of ten off on average (26% of their mean size), with a mean error of −0.3. The other methods' average misses were: PBE0-D3(BJ) 2.2, r²SCAN-D4 2.6, CCSD(T) 2.1 (on 81). Between like-charged cases that differ only in the ion or the ligand, the 1548 changes were off by 55% of their measured mean size, and 90% of the 1221 of a power of ten or more had the right sign. Within one oxidation state, the 563 changes were off by 80% of their measured mean size, and 85% of the 362 of a power of ten or more had the right sign. The check of ωB97M-V, whose marks were 2 powers of ten, 50% and 85%, was missed. "], "members": [{"member": "q = +2", "note": "[Y(C₆H₅O₂)(H₂O)₆]²⁺ ⇌ [Y(C₆H₄O₂)(H₂O)₆]⁺ + H⁺.", "ωB97M-V": 5.3, "PBE0-D3(BJ)": 3.7, "r²SCAN-D4": 2.8}, {"member": "q = +1", "note": "[Y(C₆H₄O₂)(H₂O)₆]⁺ ⇌ [Y(C₆H₄O₂)(OH)(H₂O)₅] + H⁺.", "ωB97M-V": 11.0, "PBE0-D3(BJ)": 10.5, "r²SCAN-D4": 8.6}], "agreement": {"margin": 0.5, "all methods": {"on_each_member's_sign": {"agree": 2, "disagree": 0}, "on_each_pair's_order": {"agree": 1, "disagree": 0}}, "PBE0-D3(BJ) against ωB97M-V": {"on_each_member's_sign": {"agree": 2, "disagree": 0}, "on_each_pair's_order": {"agree": 1, "disagree": 0}, "mean_difference": -1.05, "mean_absolute_difference_as_percent_of_the_mean_size": 12.9, "mean_absolute_difference_in_changes_between_members_as_percent_of_their_mean_size": 19.3}, "r²SCAN-D4 against ωB97M-V": {"on_each_member's_sign": {"agree": 2, "disagree": 0}, "on_each_pair's_order": {"agree": 1, "disagree": 0}, "mean_difference": -2.45, "mean_absolute_difference_as_percent_of_the_mean_size": 30.1, "mean_absolute_difference_in_changes_between_members_as_percent_of_their_mean_size": 1.8}}}, {"quantity": "pKa, with no outer waters", "methods_and_checks": ["Single points in def2-TZVPD and SMD water, with any CCSD(T) in a local approximation (DLPNO) and near its basis limit, on B3LYP-D4's structures and vibrations of the lowest forms that a learned potential proposed, at 25 °C. Each species' form was chosen by ωB97M-V, allowing for outer waters, and so needn't be its lowest without them, or in another method. Against 184 pKa values of complexes and oxoacids that were measured, or follow from measured constants, ωB97M-V's values with no outer waters were 3.7 powers of ten off on average (61% of their mean size), with a mean error of −1.6. The other methods' average misses were: PBE0-D3(BJ) 3.7, r²SCAN-D4 3.6, LC-ωPBE-D3(BJ) 3.8, CCSD(T) 4.3 (on 98). Between like-charged cases that differ only in the ion or the ligand, the 1583 changes were off by 91% of their measured mean size, and 87% of the 1256 of a power of ten or more had the right sign. Within one oxidation state, the 564 changes were off by 118% of their measured mean size, and 85% of the 363 of a power of ten or more had the right sign. The check of ωB97M-V, whose marks were 2 powers of ten, 50% and 85%, was missed. "], "members": [{"member": "q = +2", "note": "[Y(C₆H₅O₂)(H₂O)₆]²⁺ + H₂O ⇌ [Y(C₆H₄O₂)(H₂O)₇]⁺ + H⁺.", "ωB97M-V": 7.1, "PBE0-D3(BJ)": 9.7, "r²SCAN-D4": 6.7, "LC-ωPBE-D3(BJ)": 11.2}, {"member": "q = +1", "note": "[Y(C₆H₄O₂)(H₂O)₇]⁺ ⇌ [Y(C₆H₄O₂)(OH)(H₂O)₅] + H₂O + H⁺.", "ωB97M-V": 7.3, "PBE0-D3(BJ)": 8.9, "r²SCAN-D4": 8.6, "LC-ωPBE-D3(BJ)": 9.2}], "agreement": {"margin": 0.5, "all methods": {"on_each_member's_sign": {"agree": 2, "disagree": 0}, "on_each_pair's_order": {"agree": 0, "disagree": 1}}, "PBE0-D3(BJ) against ωB97M-V": {"on_each_member's_sign": {"agree": 2, "disagree": 0}, "on_each_pair's_order": {"agree": 0, "disagree": 0, "too_close_to_tell": 1}, "mean_difference": 2.1, "mean_absolute_difference_as_percent_of_the_mean_size": 29.2, "mean_absolute_difference_in_changes_between_members_as_percent_of_their_mean_size": null}, "r²SCAN-D4 against ωB97M-V": {"on_each_member's_sign": {"agree": 2, "disagree": 0}, "on_each_pair's_order": {"agree": 0, "disagree": 0, "too_close_to_tell": 1}, "mean_difference": 0.45, "mean_absolute_difference_as_percent_of_the_mean_size": 11.8, "mean_absolute_difference_in_changes_between_members_as_percent_of_their_mean_size": null}, "LC-ωPBE-D3(BJ) against ωB97M-V": {"on_each_member's_sign": {"agree": 2, "disagree": 0}, "on_each_pair's_order": {"agree": 0, "disagree": 0, "too_close_to_tell": 1}, "mean_difference": 3.0, "mean_absolute_difference_as_percent_of_the_mean_size": 41.7, "mean_absolute_difference_in_changes_between_members_as_percent_of_their_mean_size": null}}}]}